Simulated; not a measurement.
{"formula": "KRhU2S4", "space_group": "Cmcm", "property": "band gap", "method": {"name": "HSE06, without phonons or spin–orbit coupling", "program": "dft", "known_error": "In our tests HSE06 left no gap in two magnets that are measured to have one of about 1 eV or more."}, "notes": ["The calculation keeps the crystal's symmetry, so it could miss a gap that needs orbitals or charges to order, or atoms to pair.", "Spin–orbit coupling, which is left out, can open a gap in a partly filled 4d or 5d shell.", "The remaining notes are on the crystal's structure and ground state.", "A partly filled 5f shell has several states in r²SCAN, and a calculation can end in one that is up to 0.1 eV per atom above the lowest, with another gap and another ranking of the magnetic orders. In our tests, r²SCAN's volumes for metals with moments on uranium ran from 4% too small to 7% too large.", "DFT can miss strong correlation in the 5f bands of uranium, so the real states at the Fermi level may be quite different.", "r²SCAN can give a metal moments that are too large, or that the real one lacks, and can choose the wrong order."], "caution": "The crystal's structure or ground state is in some doubt; see the notes after the results.", "structure": {"cell": {"a": 3.895, "b": 13.786, "c": 13.773}, "sites": [["K", "4c", 0, 0.107, 0.25], ["Rh", "4c", 0, 0.8375, 0.25], ["U", "8f", 0, 0.3649, 0.0656], ["S", "4a", 0, 0, 0], ["S", "4c", 0, 0.4319, 0.25], ["S", "8f", 0, 0.2683, 0.61]], "relaxed_in": "r²SCAN", "starting_structure": "a calculated one from the Alexandria database"}, "values": {"band_gap_eV": 0.0}, "ground_state": {"method": "r²SCAN", "program": "dft", "energy_above_hull_meV_per_atom": 46, "band_gap_eV": 0.0, "band_gap_with_spin_orbit_eV": 0.0, "magnetic_order": "ferromagnetic"}, "notes_on_the_results": {"notes": ["It isn't counted as a half-metal in HSE06: the minority spin has a gap of 0.10 eV, but the Fermi level lies at or beyond its upper edge.", "The remaining notes are on the crystal's structure and ground state.", "The ground state's moments on uranium are the spins alone, without the orbital moments that spin–orbit coupling brings. The real moments on uranium, and their order, may be quite different, and in many such metals they vanish."]}, "run_times": {"this_property": ["HSE06 single point with band energies (16 atoms, 40 k-points, bands at 10 k-points, spin-polarised): 45 min on 16 vCPUs (Intel Xeon).", "HSE06 single point with band energies (16 atoms, 40 k-points, bands at 10 k-points, spin-polarised): 37 min on 32 vCPUs (Intel Xeon).", "PBEsol+U single point, 5 runs (16 atoms, 12 k-points, spin-polarised): 42 s to 1.8 min each on 4 vCPUs (Intel Xeon), summing to 5.9 min.", "PBEsol+U search for the lowest filling of the orbitals (16 atoms, 12 k-points, spin-polarised, light settings): 2.2 min on 4 vCPUs (Intel Xeon).", "HSE06 single point with band energies, with its SCF unconverged, 4 runs (16 atoms, 40 k-points, bands at 10 k-points, spin-polarised): 2.5 to 5.7 min each on 32 vCPUs (Intel Xeon), summing to 16 min.", "Together these used 41 vCPU-hours."]}}